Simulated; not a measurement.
{"formula": "Te2SeO7", "space_group": "Pmn2_1", "property": "point defect", "of": {"defect": "interstitial Li"}, "method": {"name": "r²SCAN+rVV10 supercell at one k-point, searched from several starting structures in PBEsol, corrected for its size, and set against HSE06's band edges", "program": "VASP 6.6.1, with our DFT code for the band edges and the permittivity, and pydefect 0.10.1 for the correction"}, "notes": ["Charges from +1 to −1 were calculated, in a supercell of 80 atoms whose images lie 11.3 Å apart. There, at one mean-value k-point, away from Γ, VASP relaxed seven defect structures with PBEsol, and then, with r²SCAN+rVV10, the best at each charge that the defect held. A relaxation stops, often at its first step in the second functional, once it is predicted to gain under 4 meV more in the first or 8 meV in the second, and that gain is counted. One that runs out of steps may have up to 50 meV left. The size correction (after Kumagai and Oba) uses a static permittivity of 12.2 to 15.3 by axis.", "Only its likeliest places were calculated, so a lower one may have been missed. Only the nearest neighbours are listed, so longer bonds may be left out. HSE06 often makes so wide a gap too narrow, by a few tenths of an eV or, in the widest, by over 2 eV, so levels may lie further from one edge or both than is given, and one just inside the true gap may be missed. The edges' error also passes into the formation energies of charged states, and of those with a shallow or localised carrier.", "The remaining notes are on the crystal's structure and ground state.", "The gap in r²SCAN+rVV10 is typically 20 to 30% too narrow, by our tests."], "caution": "Some of these results are doubtful; see the notes after them.", "values": {"host_band_gap_eV": 4.55, "stable_charges": [1], "further_charges_may_be_stable": true, "transition_levels": [], "formation_energy_with_fermi_level_at_valence_band_top_eV": {"+1": -1.42}, "formation_energy_with_fermi_level_in_mid_gap_eV": null, "growth_for_these_energies": {"chemical_potentials_from_elements_at_0_K_eV": {"Li": -3.79}, "in_equilibrium_with": ["the phases into which the crystal would decompose, in its place", "solid TeO₃ from the Materials Project", "solid TeSeO₄ from the Materials Project", "solid Te₄O₉ from the Materials Project", "solid Li₂SeO₄ from the Materials Project"]}}, "structure": {"cell": {"a": 8.577, "b": 7.371, "c": 4.768}, "sites": [["Te", "4b", 0.2062, 0.1709, 0], ["Se", "2a", 0, 0.4595, 0.4315], ["O", "2a", 0, 0.103, 0.1293], ["O", "2a", 0, 0.3027, 0.6792], ["O", "2a", 0, 0.6649, 0.5561], ["O", "4b", 0.1588, 0.431, 0.2363], ["O", "4b", 0.2147, 0.9165, 0.8469]], "relaxed_in": "r²SCAN+rVV10", "starting_structure": "a calculated one from the Open Quantum Materials Database"}, "ground_state": {"method": "r²SCAN+rVV10", "program": "our DFT code", "energy_above_hull_meV_per_atom": 37, "magnetic_order": "none"}, "notes_on_the_results": {"notes": ["Aligned by the mean electrostatic potential, HSE06's valence-band top lies 0.55 eV below r²SCAN+rVV10's, and its conduction-band bottom 0.40 eV above r²SCAN+rVV10's, whose gap is 3.60 eV with the supercell's settings. These values leave out spin–orbit coupling, which narrows the ground state's gap by 0.04 eV. Unless it is said below, a deep level stays put while those edges move, so its depth changes by that edge's shift.", "At a charge of +1, it has 4 O at 2.00 to 2.26 Å. At a charge of −1, it has 4 O at 1.96 to 2.22 Å, and one O atom has moved 1.1 Å away from it.", "By these energies the crystal can't form from O₂ at 1000 K and 1 bar (−1.10 eV for O), so, of the growths that its competing phases allow, the one that needs the least of that gas is taken, whether or not it is the best. These energies put the crystal 37 meV per atom above its competing phases of other formulas, so it is taken as level with them, which narrows the chemical potentials' range or fixes them. From its element at 0 K, whatever else that would form, it costs 3.79 eV less.", "At a charge of −1 the defect has more electrons than its kind usually holds. The extra electrons may be trapped on the host's atoms beside it, and no run shows whether they would be lower if trapped far away.", "These further numbers aren't settled. The distortion that traps the hole costs 1.41 eV, so that its light would peak at 1.68 eV.", "A charge more negative than 0 would be unusual for this defect, and isn't counted. Whether a charge more negative than +1 is stable isn't known, since that turns on an energy that this method can't give.", "These numbers aren't settled, and are only for information. With the Fermi level at the valence-band top, the formation energy came out at 1.46 eV at a charge of 0 and 2.92 eV at −1. Counted from the valence-band top, the runs put the level (+1/−1) at 2.17 eV. In mid-gap the formation energy came out at 0.65 eV.", "With the Fermi level less than 1.42 eV above the valence-band top its energy is below zero, so it would form until it had pushed the Fermi level back."], "on_the_method": {"known_error": "This sort of defect wasn't checked systematically, but donors' levels deeper than 0.1 eV were 0.4 eV from measured ones on average, and anion vacancies' 0.6 eV; formation energies were 0.5 eV off for Schottky and Frenkel pairs, nearly all in halides, and a like calculation of neutral oxygen vacancies was 0.8 eV off."}}, "run_times": {"this_property": ["Our DFT code, r²SCAN single point, 2 runs (20 atoms): 11 s (45 k-points) and 34 s (144 k-points) on 4 vCPUs (Intel Xeon).", "Our DFT code, r²SCAN single point with band energies, 2 runs (20 atoms, 45 k-points): 14 s (bands at 47 k-points) and 17 s (bands at 64 k-points) on 16 vCPUs (AMD EPYC).", "Our DFT code, r²SCAN single point with band energies, 2 runs (20 atoms): 16 s (72 k-points, bands at 4 k-points) and 23 s (45 k-points, bands at 10 k-points) on 4 vCPUs (AMD EPYC).", "Our DFT code, HSE06 single point with band energies (20 atoms, 24 k-points, bands at 4 k-points): 1.8 min on 16 vCPUs (AMD EPYC).", "Our DFT code, r²SCAN DFPT Γ-point phonons, permittivity and Born charges with their ground state (20 atoms, 45 k-points, further k-points of its own for the field's response): 56 s on 16 vCPUs (AMD EPYC).", "pydefect, finite-size charge corrections, 13 runs: 2 to 3 s each on 4 vCPUs (AMD EPYC), summing to 28 s.", "Its runs, timed or not, include those on the perfect crystal, and any on an element, but not those behind its hull of competing phases."]}}